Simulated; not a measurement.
{"formula": "Ti2NbAuC", "space_group": "P4/mmm", "property": "orbital make-up of the electronic states", "method": {"name": "r²SCAN, with Löwdin's projections of the states", "program": "our DFT code", "known_error": "In our tests on 61 crystals, our DFT code and VASP agreed within 0.05 eV on a centre and 1 point on a share nine times in ten, but another choice of orbitals often changes a share by 10 to 60% of itself, and typically moves a centre by 0.1 eV, or by 0.3 for an early metal's d and 0.7 for a metal's p."}, "notes": ["Our DFT code projects the states on free atoms' orbitals, made orthogonal by Löwdin's method, and our own script averages over energy, so counts and shares are approximate.", "A shell's centre is the mean energy of the middle 80% of its filled states, over all its element's atoms, and its marks are the means around their 10% and 90% points. Its count includes its share of the bonds, so a formally empty shell has one too.", "Energies are from the Fermi level, and states are counted down to −12 eV, or −17 for Ti 3d, Nb 4d and C 2p. A shell may have gaps between its marks, so its centre is a mean and needn't be a level. Weight in a distant band can pull a mark far out, and the centre too.", "Densities of states are of both spins, and are converged to about 5%, except beside narrow peaks and in dips. Those at the Fermi level are averaged over about 0.1 eV, so beside a steep edge they take in its tail.", "The rest of the states lies in shells that aren't named, such as most elements' outer s, or in no orbital, as between the atoms. Most metals' empty p shells aren't projected on, so their neighbours' counts and shares take in part of that weight.", "These states are calculated without spin–orbit coupling, which would split Au 5d."], "caution": "The crystal's structure or ground state is in some doubt; see the notes after the results.", "structure": {"cell": {"a": 4.184, "c": 4.262}, "sites": [["Ti", "2e", 0, 0.5, 0.5], ["Nb", "1a", 0, 0, 0], ["Au", "1c", 0.5, 0.5, 0], ["C", "1b", 0, 0, 0.5]], "relaxed_in": "r²SCAN", "starting_structure": "a calculated one from the Alexandria database"}, "values": {"filled_shells": {"Ti 3d": {"electrons_per_atom": 2.8, "centre_eV": -2.13, "lower_mark_eV": -5.8, "upper_mark_eV": -0.3}, "Nb 4d": {"electrons_per_atom": 4.2, "centre_eV": -2.62, "lower_mark_eV": -6.5, "upper_mark_eV": -0.5}, "Au 5d": {"electrons_per_atom": 9.5, "centre_eV": -5.03, "lower_mark_eV": -5.6, "upper_mark_eV": -3.9}, "C 2p": {"electrons_per_atom": 3.4, "centre_eV": -3.88, "lower_mark_eV": -5.8, "upper_mark_eV": -2.1}}, "states_at_the_fermi_level_per_eV_per_atom": 0.77, "mean_states_per_eV_per_atom_in_ranges_from_the_fermi_level": {"−1.5 to 0 eV": 0.81, "−0.3 to 0 eV": 0.7, "0 to 0.3 eV": 0.6, "0 to 1.5 eV": 0.87}, "shares_at_the_fermi_level_percent": {"Ti 3d": 64, "Nb 4d": 27, "Au 5d": 4, "C 2p": 1, "the rest": 4}, "states_at_the_fermi_level_per_eV_per_atom_of_its_element": {"Ti 3d": 1.23, "Nb 4d": 1.02, "Au 5d": 0.17, "C 2p": 0.049}}, "ground_state": {"method": "r²SCAN", "program": "our DFT code", "energy_above_hull_meV_per_atom": 75, "magnetic_order": "ferromagnetic"}, "notes_on_the_results": {"notes": ["Within 1.5 eV of the Fermi level the density of states, per eV and atom and averaged over about 0.1 eV, is highest (1.25) at −1.25 eV. It stays above half of that from −1.53 to −0.68 eV, which reaches beyond those 1.5 eV. Within 1.5 eV of the Fermi level it is lowest (0.38) at −0.45 eV.", "The remaining notes are on the crystal's structure and ground state.", "DFT often gives a metal weak moments that the real one lacks, so this one's may not be real."]}, "run_times": {"this_property": ["Our DFT code, r²SCAN single point with density of states (5 atoms, 648 k-points, 16×16×16 k-mesh for the density of states, spin-polarised): 18 s on 16 vCPUs (AMD EPYC)."]}}